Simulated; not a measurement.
{"formula": "La4Rh6O19", "space_group": "I23", "property": "magnetic ground state among collinear orders", "method": {"name": "r²SCAN", "program": "dft", "known_error": "On oxides and halides that come out as metals without a U in our tests, it told rightly whether a magnet has a net moment or is an antiferromagnet in 25 of 44, and gave moments to 32 of 38 that have no magnetic order. Its competing phases and elements may have used any of our builds. Put on one zero, their energies agreed within 0.13 meV per atom in nine of ten, but about one magnetic run in fifty ended in another state."}, "notes": ["The moments are spins alone, and a site's is that within a sphere whose radius is about 0.4 of its atom's shortest bond. That holds only a third to three quarters of a 4d or 5d ion's spin.", "A label such as O2 counts that element's sites, in the structure's order.", "Without a U, r²SCAN can turn an insulating oxide or halide with moments into a metal.", "r²SCAN can give a metal moments that are too large, or that the real one lacks, and can choose the wrong order."], "caution": "Some of these results are doubtful; see the notes after them.", "structure": {"cell": {"a": 8.967}, "sites": [["La", "8c", 0.1612, 0.1612, 0.1612], ["Rh", "12e", 0.1611, 0.5, 0], ["O", "2a", 0, 0, 0], ["O", "12d", 0.3489, 0, 0], ["O", "24f", 0.0349, 0.2865, 0.6779]], "relaxed_in": "r²SCAN", "starting_structure": "a calculated one from the Alexandria database"}, "values": {"magnetic_order": "ferromagnetic", "kind_of_order_is_decided_in_this_method": false, "net_moment_μB_per_formula_unit": 8.0, "magnetisation_T": 0.26, "site_moments_μB": {"Rh": 0.65, "O2": 0.19, "O3": 0.14}, "spin_polarisation_at_fermi_level_percent": -85, "whole_band_gap_of_the_insulating_spin_eV": 2.54, "list_of_orders": [{"order": "parallel spins", "energy_meV_per_magnetic_atom": 0}, {"order": "spins opposed in none of the Rh–Rh pairs at 2.89 Å and 1/3 at 3.36 Å", "energy_meV_per_magnetic_atom": 2.0}, {"order": "spins opposed in 1/3 of the Rh–Rh pairs at 2.89 Å and half at 3.36 Å", "energy_meV_per_magnetic_atom": 12.5}, {"order": "spins opposed in none of the Rh–Rh pairs at 2.89 Å and 2/3 at 3.36 Å", "energy_meV_per_magnetic_atom": 13.0}, {"order": "spins opposed in all of the Rh–Rh pairs at 2.89 Å and half at 3.36 Å (0.3 to 0.6 μB on Rh)", "energy_meV_per_magnetic_atom": 37}]}, "ground_state": {"method": "r²SCAN", "program": "dft", "energy_above_hull_meV_per_atom": 10}, "notes_on_the_results": {"notes": ["By their coarse meshes of k-points, the list's energies can be several meV off.", "The polarisation is averaged over about 0.1 eV, and is negative since it favours the minority spin.", "The magnetic order is undecided, since the lowest states are too close to rank with confidence. One of them has opposed spins and no net moment, and the values are for another.", "This is the lowest state found from 14 collinear starts. The list's distances and energies, per Rh, are from rougher runs with fewer k-points, on the structure relaxed from parallel spins. With the two compared states relaxed and with the full k-points, the best other state lies within 0.1 meV per Rh of it. The list leaves out further states, from +13.3 up.", "It is a half-metal, with its gap in the majority spin. The polarisation's average reaches an edge of that gap, so the polarisation isn't a half-metal's 100% in the other spin, and the crystal may only be near one.", "The ground state leaves out spin–orbit coupling, which is strong on Rh, and can change or remove the moments, and with them the order and any gap."]}}